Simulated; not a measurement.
{"formula": "NiGe", "space_group": "Pnma", "property": "dilute substitutional solute", "of": {"solute": "Si"}, "method": {"name": "r²SCAN supercell, relaxed in a fixed cell and corrected for its strain", "program": "dft", "known_error": "In pure non-magnetic metals, plain r²SCAN missed 22 measured heats of solution by 0.13 eV on average and up to 0.5, 32 changes of volume by 0.6 Å³ and up to 3.8, with transition metals' the worst, and 18 bindings with a vacancy by 0.07 eV and up to 0.2, and all three heats at saturation were 0.3 to 0.7 eV too high; no compound was checked."}, "notes": ["One atom of Si took the place of one of Ge or Ni in a supercell of 64 atoms that repeats every 10.5 Å, and the atoms were relaxed in the fixed cell. Each of two unlike sites was calculated.", "No site between the atoms was calculated. Each relaxation kept its starting symmetry, so a lower form with less would have been missed. Zero-point motion and the entropy of vibrations are left out."], "structure": {"cell": {"a": 5.317, "b": 3.443, "c": 5.807}, "sites": [["Ni", "4c", 0.0049, 0.25, 0.1924], ["Ge", "4c", 0.1906, 0.25, 0.5857]], "relaxed_in": "r²SCAN", "starting_structure": "a measured one from the Crystallography Open Database"}, "values": {"replaces": "Ge", "heat_of_solution_from_its_element_eV": -0.58, "chemical_potential_of_the_replaced_atom_for_that_heat_from_its_element_eV": -0.23, "heat_of_solution_at_saturation_eV": 0.18, "change_of_volume_Å3_per_solute_atom": -2.7}, "ground_state": {"method": "r²SCAN", "program": "dft", "energy_above_hull_meV_per_atom": 0, "magnetic_order": "none"}, "notes_on_the_results": {"notes": ["Its heat of solution on Ge is −0.58 eV, counted from Si (space group Fd-3m), so dissolving it gives off heat. That is for the growth of the host that favours the solute most, with a chemical potential, counted from the element at 0 K, of −0.23 eV for Ge, in equilibrium with solid Ni₃Ge₂ (structure by analogy). It would be 1.80 eV on Ni, in the growth that favours each. At saturation the heat on Ge is 0.18 eV, with chemical potentials, counted from the elements at 0 K, of −0.53 eV for Si and 0.00 eV for Ge, in equilibrium with elemental Ge and solid Ni₂Si from the Materials Project. The higher that is, the less dissolves.", "Relaxing moves the nearest atoms: 6 Ni by 0.06 Å inwards on average. By the cell's stress and the host's bulk modulus, each atom of Si would shrink the crystal by 2.7 Å³, or 21% of a mean atom's volume. No moment was put on the solute."]}, "run_times": {"this_property": ["Choice of a supercell: 3 s on 16 vCPUs (Intel Xeon).", "r²SCAN single point, 7 runs: from 8 s (8 atoms, 1,536 k-points) to 4.6 min (64 atoms, 192 k-points) on 16 vCPUs (AMD EPYC), summing to 13 min.", "r²SCAN relaxation in a fixed cell, 4 runs (64 atoms, 3×3×3 k-mesh): from 68 s (4 steps) to 98 s (5 steps) on 16 vCPUs (AMD EPYC), summing to 5.9 min.", "Together these used 5.0 vCPU-hours.", "Its runs, timed or not, include those on the perfect crystal, but not any shared ones behind its elements' energies and its competing phases."]}}